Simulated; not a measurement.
{"formula": "Zr5Si3N", "space_group": "P6_3/mcm", "property": "Bader charges", "method": {"name": "r²SCAN, with Bader's analysis of the density", "program": "our DFT code", "known_error": "In our tests on over 100 crystals, our DFT code's and VASP's mean charges of an element differed by 0.01 e in the median, and by about 0.3 e at most, in perchlorates, where our DFT code's match a calculation with all the electrons."}, "notes": ["Sites are numbered by element in the order of the structure's list, and are given only where an element's atoms differ by 0.05 e or more.", "A Bader charge is not an oxidation state: in a salt it's usually smaller, and in an alloy it also counts how the atoms share the space.", "Our own script averages the atoms' charges, and gives any maximum of the density on a bond between two like atoms of a non-metal or metalloid to those atoms.", "Electrons between the atoms, as in an electride, count as an atom's unless the density has a maximum there."], "structure": {"cell": {"a": 7.92, "c": 5.613}, "sites": [["Zr", "4d", "1/3", "2/3", 0], ["Zr", "6g", 0.2335, 0, 0.25], ["Si", "6g", 0.5945, 0, 0.25], ["N", "2b", 0, 0, 0]], "relaxed_in": "r²SCAN", "starting_structure": "a calculated one from the Materials Project"}, "values": {"mean_charges_e": {"Zr": 1.44, "Si": -1.8, "N": -1.81}, "charges_of_unlike_sites_e": {"Zr1": 1.18, "Zr2": 1.61}, "mean_basin_volumes_Å3": {"Zr": 14.2, "Si": 23.2, "N": 12.1}}, "ground_state": {"method": "r²SCAN", "program": "our DFT code", "energy_above_hull_meV_per_atom": 0, "magnetic_order": "none"}, "run_times": {"this_property": ["Our DFT code, r²SCAN single point with Bader charges (18 atoms, 441 k-points): 13 s on 16 vCPUs (AMD EPYC)."]}}